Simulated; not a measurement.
{"formula": "Sc4GaSbN", "space_group": "Cmcm", "property": "magnetic ground state among collinear orders", "method": {"name": "r²SCAN", "program": "dft", "known_error": "On metals with no moment on V to Ni or in an f shell in our tests, it told rightly whether a magnet has a net moment or is an antiferromagnet in 4 of 7, gave moments to 7 of 18 that have no magnetic order, and made weak magnets' moments several times too large. Its competing phases and elements may have used any of our builds. Put on one zero, their energies agreed within 0.13 meV per atom in nine of ten, but about one magnetic run in fifty ended in another state."}, "notes": ["The moments are spins alone, and a site's is that within a sphere whose radius is about 0.4 of its atom's shortest bond.", "A label such as Sc1 counts that element's sites, in the structure's order.", "The values with spin–orbit coupling rest on a further run, with no atom moved and the spins started along c. All the others leave it out.", "The polarisation is averaged over about 0.1 eV."], "caution": "Some of these results are doubtful; see the notes after them.", "structure": {"cell": {"a": 6.09, "b": 14.66, "c": 6.098}, "sites": [["Sc", "4c", 0, 0.0871, 0.25], ["Sc", "4c", 0, 0.4046, 0.25], ["Sc", "8d", 0.25, 0.25, 0], ["Ga", "4c", 0, 0.8884, 0.25], ["Sb", "4c", 0, 0.6041, 0.25], ["N", "4c", 0, 0.2463, 0.25]], "relaxed_in": "r²SCAN", "starting_structure": "a calculated one from the Alexandria database"}, "values": {"magnetic_order": "ferromagnetic", "kind_of_order_is_decided_in_this_method": true, "net_moment_μB_per_formula_unit": 0.8, "magnetisation_T": 0.068, "site_moments_μB": {"Sc1": 0.07, "Sc2": 0.19, "Sc3": 0.08}, "spin_polarisation_at_fermi_level_percent": 37, "with_spin_orbit": {"sizes_of_spin_moments_μB": {"Sc": {"from": 0.06, "to": 0.19}}, "net_spin_moment_μB_per_formula_unit": 0.79}, "without_it_on_the_same_k_points": {"sizes_of_spin_moments_μB": {"Sc": {"from": 0.06, "to": 0.19}}, "net_spin_moment_μB_per_formula_unit": 0.79}, "list_of_orders": [{"order": "parallel spins", "energy_meV_per_magnetic_atom": 0}, {"order": "no moments", "energy_meV_per_magnetic_atom": 14.6}]}, "ground_state": {"method": "r²SCAN", "program": "dft", "energy_above_hull_meV_per_atom": 71}, "notes_on_the_results": {"notes": ["By their coarse meshes of k-points, the list's energies can be several meV off.", "DFT often gives a metal weak moments that the real one lacks, so this one's may not be real.", "This is the lowest state found from nine collinear starts. The list's distances and energies, per magnetic atom, are from rougher runs with fewer k-points, on the structure relaxed from parallel spins. With the two compared states relaxed and with the full k-points, the best other state lies 9.4 meV per magnetic atom higher. Most of the moment lies outside the spheres of the atoms that count as magnetic, so these energies aren't couplings between those atoms' spins. The atoms that count as magnetic here are 1/4 of the Sc."]}}